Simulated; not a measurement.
{"formula": "Sr2MnMoO6", "space_group": "P1", "property": "Bader charges", "method": {"name": "r²SCAN+U (U = 1.7 eV on Mn and 2.7 eV on Mo), with Bader's analysis of the density", "program": "our DFT code", "known_error": "In our tests on over 100 crystals, our DFT code's and VASP's mean charges of an element differed by 0.01 e in the median, and by about 0.3 e at most, in perchlorates, where our DFT code's match a calculation with all the electrons."}, "notes": ["Sites are numbered by element in the order of the structure's list, and are given only where an element's atoms differ by 0.05 e or more.", "A Bader charge is not an oxidation state: in a salt it's usually smaller, and in an alloy it also counts how the atoms share the space.", "Our own script averages the atoms' charges, and gives any maximum of the density on a bond between two like atoms of a non-metal or metalloid to those atoms.", "The remaining notes are on the crystal's structure and ground state.", "The gap in r²SCAN+U may be too narrow, but a U on Mo or W can also open a gap in a crystal that is really a metal.", "r²SCAN+U can choose the wrong magnetic order, or give one to a crystal that really has none."], "caution": "The crystal's structure or ground state is in some doubt; see the notes after the results.", "structure": {"cell": {"a": 5.591, "b": 5.678, "c": 9.78, "alpha": 73.02, "beta": 72.82, "gamma": 59.67}, "sites": [["Sr", "1a", 0, 0, 0], ["Sr", "1a", 0.2309, 0.2261, 0.2698], ["Sr", "1a", 0.4816, 0.4804, 0.5346], ["Sr", "1a", 0.7431, 0.7534, 0.7556], ["Mn", "1a", 0.1147, 0.1161, 0.6403], ["Mn", "1a", 0.6153, 0.6168, 0.1389], ["Mo", "1a", 0.3666, 0.3753, 0.8978], ["Mo", "1a", 0.8581, 0.8536, 0.3837], ["O", "1a", 0.0199, 0.5354, 0.0318], ["O", "1a", 0.0144, 0.9531, 0.4912], ["O", "1a", 0.1932, 0.6937, 0.2559], ["O", "1a", 0.2125, 0.2923, 0.7808], ["O", "1a", 0.2674, 0.757, 0.7556], ["O", "1a", 0.4556, 0.0231, 0.0291], ["O", "1a", 0.4895, 0.0271, 0.5205], ["O", "1a", 0.5613, 0.4808, 0.9765], ["O", "1a", 0.6654, 0.7341, 0.3092], ["O", "1a", 0.7513, 0.1901, 0.2542], ["O", "1a", 0.7509, 0.1988, 0.7541], ["O", "1a", 0.9653, 0.4912, 0.5216]], "relaxed_in": "r²SCAN+U (U = 1.7 eV on Mn and 2.7 eV on Mo)", "starting_structure": "a calculated one from the Materials Project"}, "values": {"mean_charges_e": {"Sr": 1.64, "Mn": 1.72, "Mo": 2.73, "O": -1.29}, "charges_of_unlike_sites_e": {"Mn1": 1.82, "Mn2": 1.61, "Mo1": 2.6, "Mo2": 2.86, "O1": -1.3, "O2": -1.26, "O3": -1.22, "O4": -1.29, "O5": -1.33, "O6": -1.32, "O7": -1.3, "O8": -1.28, "O9": -1.27, "O10": -1.24, "O11": -1.32, "O12": -1.3}, "mean_basin_volumes_Å3": {"Sr": 15.8, "Mn": 8.4, "Mo": 8.8, "O": 12.9}}, "ground_state": {"method": "r²SCAN+U", "program": "our DFT code", "energy_above_hull_meV_per_atom": 11, "magnetic_order": "antiferromagnetic"}, "notes_on_the_results": {"notes": ["The remaining notes are on the crystal's structure and ground state.", "Started from a learned potential's guess instead, DFT relaxes the crystal into another form, with space group C2/m and 12.83 Å³ per atom, which is 8 meV per atom lower.", "The crystal lies 11 meV per atom above another structure of this formula, a measured one (COD 1532956) in space group P2_1/c."]}, "run_times": {"this_property": ["Our DFT code, r²SCAN+U single point with Bader charges (40 atoms, 84 k-points, spin-polarised): 4.8 min on 16 vCPUs (AMD EPYC)."]}}